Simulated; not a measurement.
{"formula": "TiRhSn", "space_group": "P-62m", "property": "plasma frequency and Fermi velocity", "method": {"name": "r²SCAN", "program": "The DFT code and BoltzTraP2 26.3.1", "known_error": "In our tests on 28 metals, its plasma frequencies missed the measured ones by 13% in the median and were mostly too high, most of all in the magnets Fe and FeSn, at 1.7 and 2.6 times the measured."}, "notes": ["BoltzTraP2 interpolated the bands from 591 irreducible k-points. The sums over the Fermi surface are at 300 K, without spin–orbit coupling. The plasma frequency is Drude's, unscreened. All electrons are taken to have one mean free path λ, which isn't calculated. Correlations that make electrons heavier are left out.", "These are the figures of the magnetic order that is given, and can change much with that order.", "The remaining notes are on the crystal's structure and ground state.", "r²SCAN puts grey tin, the reference for Sn, about 0.1 eV per atom too far below white tin, the metal (against the real difference in Mehl et al., arXiv:2010.07168). So a metal's formation energy can be about 0.1 eV too high for each Sn atom, as our fit to measured intermetallics also finds, with a wide scatter. That changes its energy above the hull only where elemental Sn is a competing phase."], "caution": "The crystal's structure or ground state is in some doubt; see the notes after the results.", "structure": {"cell": {"a": 7.497, "c": 3.145}, "sites": [["Ti", "3f", 0.3796, 0, 0], ["Rh", "1a", 0, 0, 0], ["Rh", "2d", "1/3", "2/3", 0.5], ["Sn", "3g", 0.7121, 0, 0.5]], "relaxed_in": "r²SCAN", "starting_structure": "a calculated one from the Alexandria database"}, "values": {"plasma_frequency_eV": 1.38, "rms_fermi_velocity_1e5_m_per_s": 1.93, "resistivity_times_mean_free_path_1e-16_ohm_m2": 55.2, "lowest_plasma_frequency_eV": 0.82, "highest_plasma_frequency_eV": 2.09, "resistivity_times_mean_free_path_along_best_axis_1e-16_ohm_m2": 26.6, "resistivity_times_mean_free_path_along_worst_axis_1e-16_ohm_m2": 119, "spin_polarisation_of_current_percent": 90}, "ground_state": {"method": "r²SCAN", "program": "dft", "energy_above_hull_meV_per_atom": 81, "magnetic_order": "ferrimagnetic", "kind_of_order_is_decided_in_this_method": false}, "notes_on_the_results": {"notes": ["The plasma frequency is 0.82 eV in the ab plane and 2.09 along c, with a root mean square of 1.38.", "The resistivity times λ is 119 × 10⁻¹⁶ Ω m² in the ab plane and 26.6 along c, with a harmonic mean of 55.2.", "The mean plasma frequency is 1.34 eV for the majority spin and 0.31 eV for the minority spin, which add in squares. In these sums the two spins have 0.29 and 0.04 states per eV and atom, with root-mean-square velocities of 2.03 and 1.18 × 10⁵ m/s. With one relaxation time, the current's spin polarisation is 90%, in favour of the majority spin.", "The remaining notes are on the crystal's structure and ground state.", "Another structure of this formula, one from Alexandria in space group Cm, lies 73 meV per atom below the crystal.", "The magnetic order is undecided, since the lowest states are too close to rank with confidence. DFT often gives a metal weak moments that the real one lacks, so this one's may not be real.", "In its magnetic order, a distortion shifts atoms by up to 0.02 Å, which is averaged out in the structure that is given."]}, "run_times": {"this_property": ["r²SCAN single point with band energies, 5 runs (9 atoms, 784 k-points, spin-polarised): from 25 s (bands at 225 k-points) to 65 s (bands at 320 k-points) on 16 vCPUs, summing to 3.8 min.", "BoltzTraP2, band interpolation and Boltzmann transport, 3 runs (9 atoms): from 5 s (13 bands, 92 irreducible k-points) to 7 s (13 bands, 591 irreducible k-points) on 4 vCPUs (Intel Xeon), summing to 17 s.", "Together these used 62 vCPU-minutes."]}}